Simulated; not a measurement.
{"formula": "WOs3", "space_group": "P6_3/mmc", "property": "Mössbauer parameters", "of": {"nucleus": "189Os"}, "method": {"name": "r²SCAN", "program": "dft", "known_error": "These runs use's own PAW data, which differ from the ground state's."}, "notes": ["The parameters are for atoms at rest. Velocities are for the γ ray of 36.2 keV. The coupling is eQVzz, for the ground level's tabulated quadrupole moment Q of +860 mb (Stone, IAEA, INDC(NDS)-0833, 2021).", "The isomer shift is against a source of ¹⁸⁹Ir, from the density at the nucleus by a straight line that is fitted to the measured shifts of 5 sites. So few sites, none of them in an alloy, make the known error itself unsure, and three of them are complex ions, which we calculated in salts of our own choice. We haven't compared this nucleus's calculated couplings with measured ones.", "Spin–orbit coupling is left out, which can move the gradients at and beside W and Os. In our tests it moved some heavy elements' by next to nothing, and Bi's in Bi₂Se₃ by over half."], "structure": {"cell": {"a": 5.518, "c": 4.384}, "sites": [["W", "2c", "1/3", "2/3", 0.25], ["Os", "6h", 0.8337, 0.6674, 0.25]], "relaxed_in": "r²SCAN", "starting_structure": "a calculated one from the Materials Project"}, "values": {"sites": {"Os": {"isomer_shift_mm_per_s": -0.8, "quadrupole_coupling_mm_per_s": -5.95, "Vzz_1e21_V_per_m2": -8.36, "asymmetry": 0.34, "Vzz_axis": "along c"}}}, "ground_state": {"method": "r²SCAN", "program": "dft", "energy_above_hull_meV_per_atom": 0, "magnetic_order": "none"}, "notes_on_the_results": {"notes": ["By Löwdin's projections in the DFT code, Os's d orbitals hold 6.91 electrons, and dxy + dx²−y² − (dxz + dyz)/2 − dz² is +0.03, with z along the axis of Vzz. These counts move charge from anions to cations, so they compare only between sites with like neighbours, and to about 0.03 electron. A positive imbalance makes Vzz more positive, but uneven p orbitals, which aren't counted, often outweigh it."]}, "run_times": {"this_property": ["r²SCAN single point with electric field gradients (8 atoms, 4,275 k-points): 47 s on 4 vCPUs (Intel Xeon).", "r²SCAN single point with electric field gradients on a coarser k-mesh as a check (8 atoms, 2,160 k-points): 54 s on 4 vCPUs (Intel Xeon).", "r²SCAN single point (8 atoms, 891 k-points): 23 s on 4 vCPUs (Intel Xeon).", "Together these used 8.3 vCPU-minutes."]}}